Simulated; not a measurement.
{"formula": "C12H15N3O4", "space_group": "P1", "property": "effective masses", "method": {"name": "r²SCAN+rVV10 without spin–orbit coupling or phonons, as the bare bands' conductivity masses, averaged over each edge's carriers at 300 K", "program": "The DFT code and BoltzTraP2 26.3.1"}, "notes": ["A carrier's mass is the harmonic mean over directions.", "The distance to the next band is the least at one k-point, among the states within 0.1 eV of the edge.", "A density-of-states mass gives the effective density of states at 300 K, and can lie under the conductivity mass where a band isn't parabolic.", "Values are capped at 50 mₑ. A heavier mass is only rough, and the interpolation's noise can make it far too light.", "Coordinates of k are in the reciprocal axes of the conventional cell.", "The remaining notes are on the crystal's structure and ground state.", "In a crystal of molecules, the gap in r²SCAN+rVV10 was typically 35 to 45% narrower than by G₀W₀ in our tests."], "values": {"electron_mass_mₑ": 18, "electron_masses_by_direction_mₑ": {"at 13° from [10−1]": 8.7, "at 20° from the normal to the ac plane": 22, "at 16° from [101]": "over 50"}, "electron_density_of_states_mass_mₑ": 12, "effective_density_of_conduction_states_at_300_K_per_cm3": 1e+21, "conduction_bottom_at": "zone-boundary point k = (0.5, 0, 0.5)", "distance_to_the_next_conduction_band_eV": 0.27, "hole_mass_mₑ": 5.8, "hole_masses_by_direction_mₑ": {"at 11° from [10−1]": 2.6, "at 27° from [1−10]": 8.1, "at 11° from [110]": "over 50"}, "hole_density_of_states_mass_mₑ": 7.6, "effective_density_of_valence_states_at_300_K_per_cm3": 5.2e+20, "valence_top_at": "zone-boundary point k = (0, 0.5, 0.5)", "distance_to_the_next_valence_band_eV": 0.15}, "structure": {"cell": {"a": 8.209, "b": 8.656, "c": 9.584, "alpha": 65.34, "beta": 72.3, "gamma": 87.58}, "sites": [["C", "1a", 0, 0, 0], ["C", "1a", -0.0007, 0.0641, 0.7125], ["C", "1a", 0.0648, 0.6379, 0.7029], ["C", "1a", 0.0716, 0.9665, 0.8497], ["C", "1a", 0.1425, 0.4062, 0.2255], ["C", "1a", 0.1259, 0.1455, 0.9642], ["C", "1a", 0.183, 0.4899, 0.0514], ["C", "1a", 0.1909, 0.8343, 0.4348], ["C", "1a", 0.2144, 0.5632, 0.9061], ["C", "1a", 0.2172, 0.6503, 0.7436], ["C", "1a", 0.2948, 0.0928, 0.8845], ["C", "1a", 0.3545, 0.7547, 0.619], ["C", "1a", 0.4101, 0.3349, 0.6224], ["C", "1a", 0.4796, 0.1461, 0.3083], ["C", "1a", 0.4883, 0.9597, 0.3322], ["C", "1a", 0.529, 0.5554, 0.3458], ["C", "1a", 0.5368, 0.4577, 0.5038], ["C", "1a", 0.5398, 0.6371, 0.205], ["C", "1a", 0.5536, 0.7332, 0.0363], ["C", "1a", 0.571, 0.2612, 0.809], ["C", "1a", 0.667, 0.2074, 0.2678], ["C", "1a", 0.6867, 0.4767, 0.5459], ["C", "1a", 0.7031, 0.0206, 0.5385], ["C", "1a", 0.7343, 0.0441, 0.3659], ["H", "1a", 0.0214, 0.4443, 0.2836], ["H", "1a", 0.0486, 0.8298, 0.8849], ["H", "1a", 0.0634, 0.0311, 0.6114], ["H", "1a", 0.0636, 0.8787, 0.1994], ["H", "1a", 0.0973, 0.2642, 0.8775], ["H", "1a", 0.1307, 0.2669, 0.2705], ["H", "1a", 0.1268, 0.1613, 0.0707], ["H", "1a", 0.2415, 0.4418, 0.2644], ["H", "1a", 0.2912, 0.3095, 0.605], ["H", "1a", 0.3539, 0.0094, 0.973], ["H", "1a", 0.4, 0.1528, 0.4197], ["H", "1a", 0.4273, 0.2206, 0.2113], ["H", "1a", 0.4775, 0.7691, 0.6347], ["H", "1a", 0.4305, 0.7255, 0.0161], ["H", "1a", 0.482, 0.9442, 0.2268], ["H", "1a", 0.5702, 0.04, 0.5924], ["H", "1a", 0.6475, 0.6848, 0.9597], ["H", "1a", 0.5943, 0.868, 0.9951], ["H", "1a", 0.6789, 0.3081, 0.3054], ["H", "1a", 0.695, 0.2333, 0.0456], ["H", "1a", 0.7872, 0.1198, 0.5339], ["H", "1a", 0.812, 0.6735, 0.3286], ["H", "1a", 0.8399, 0.8245, 0.5898], ["H", "1a", 0.8277, 0.5156, 0.7803], ["H", "1a", 0.8706, 0.0395, 0.3085], ["H", "1a", 0.863, 0.0189, 0.7542], ["H", "1a", 0.8681, 0.0348, 0.0155], ["H", "1a", 0.9135, 0.615, 0.474], ["H", "1a", 0.9221, 0.4652, 0.93], ["H", "1a", 0.9133, 0.2889, 0.6831], ["O", "1a", 0.0241, 0.2445, 0.6546], ["O", "1a", 0.1849, 0.9283, 0.2973], ["O", "1a", 0.2557, 0.0088, 0.7973], ["O", "1a", 0.579, 0.1717, 0.9467], ["O", "1a", 0.6433, 0.9083, 0.3617], ["O", "1a", 0.7289, 0.8548, 0.6413], ["O", "1a", 0.7569, 0.2718, 0.1002], ["O", "1a", 1.005, 0.8495, 0.1371], ["N", "1a", 0.0566, 0.7261, 0.5528], ["N", "1a", 0.3427, 0.8436, 0.4691], ["N", "1a", 0.4266, 0.236, 0.7692], ["N", "1a", 0.698, 0.3819, 0.6941], ["N", "1a", 0.8197, 0.5864, 0.4367], ["N", "1a", 0.9247, 0.5411, 0.8152]], "relaxed_in": "r²SCAN+rVV10", "starting_structure": "a measured one from the Crystallography Open Database"}, "ground_state": {"method": "r²SCAN+rVV10", "program": "dft", "energy_above_hull_meV_per_atom": 240, "magnetic_order": "none"}, "notes_on_the_results": {"notes": ["Electrons, whose edge lies at the zone-boundary point k = (0.5, 0, 0.5): 8.73 mₑ at 13° from [10−1], 22.5 at 20° from the normal to the ac plane and 120 at 16° from [101], with a harmonic mean of 17.9. Their density-of-states mass, with all bands and valleys, is 11.7 mₑ. At the edge's own wavevector, the next band lies 0.42 eV higher. Among the states within 0.1 eV of the edge, that vertical distance falls to about 0.27 eV.", "Holes, whose edge lies at the zone-boundary point k = (0, 0.5, 0.5): 2.57 mₑ at 11° from [10−1], 8.11 at 27° from [1−10] and 240 at 11° from [110], with a harmonic mean of 5.80. Their density-of-states mass, with all bands and valleys, is 7.57 mₑ. At the edge's own wavevector, the next band lies 0.34 eV lower. Among the states within 0.1 eV of the edge, that vertical distance falls to about 0.15 eV.", "The remaining notes are on the crystal's structure and ground state.", "Its volume ends 7% smaller than in the measured structure from which it began. The calculation leaves out thermal and zero-point expansion."], "on_the_method": {"known_error": "We have no test on crystals of molecules or on bands as narrow as its electrons' and holes', whose masses depend strongly on the functional, and whose real carriers often hop as small polarons."}}, "run_times": {"this_property": ["r²SCAN+rVV10 single point with band energies, 5 runs (68 atoms, 18 k-points): from 16 s (bands at 1 k-point) to 2.1 min (bands at 320 k-points) on 16 vCPUs (AMD EPYC), summing to 5.8 min.", "BoltzTraP2, band interpolation and Boltzmann transport (68 atoms, 4 bands, 320 irreducible k-points): 3 s on 4 vCPUs (Intel Xeon).", "Together these used 92 vCPU-minutes."]}}